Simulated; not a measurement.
{"formula": "Pd(IO3)2", "space_group": "Pbca", "property": "the gap and the moments in HISS, a hybrid with two range separations", "method": {"name": "a middle-range hybrid, starting from the crystal as relaxed in r²SCAN+rVV10", "program": "dft", "run_in": "HISS", "in_general": "HISS has exact exchange only at middle range (Lucero et al., 2012). Spin–orbit coupling and zero-point motion are left out. Allowing for those, in our tests it usually beat HSE06 in main-group semiconductors above 1.5 eV (tetrahedral ones mostly within 0.3), copper and silver halides, and wide-gap ionic crystals, though there it stays too narrow. Narrower gaps were too wide, and transition-metal oxides' by up to 3 eV. The DFT code gives the levels and the moments, and our own scripts find the band edges among them.", "caveats": ["The authors of HISS fitted its three parameters partly to the band gaps of a small set of solids, and this crystal may have been among them."]}, "notes": ["The DFT code calculated the crystal as relaxed in r²SCAN+rVV10, with no atom moved, in HISS, which has exact exchange only at middle range, on PBE: at most 36%, where two electrons are 0.8 Å apart, and none where they meet or are far apart."], "values": {"band_gap_by_HISS_in_eV": 3.9, "excess_of_the_least_direct_gap_over_the_band_gap_by_HISS_in_eV": 0.14}, "structure": {"cell": {"a": 5.858, "b": 5.947, "c": 14.876}, "sites": [["Pd", "4a", 0, 0, 0], ["I", "8c", 0.0355, 0.076, 0.3482], ["O", "8c", 0.1178, 0.6764, 0.6054], ["O", "8c", 0.1849, -0.0138, 0.4495], ["O", "8c", 0.2429, 0.7216, 0.2853]], "relaxed_in": "r²SCAN+rVV10", "starting_structure": "a measured one from the Crystallography Open Database"}, "notes_on_the_results": {"notes": ["Band gap (HISS): 3.90 eV, indirect, from the zone-boundary point k = (0.5, 0.5, 0.5) to a point near k = (0, 0.25, 0). The least direct gap is 4.04 eV, at a point near k = (0, 0.19, 0). r²SCAN+rVV10's own gap is 1.37 eV, and its least direct gap is 1.53 eV. Here k is in the reciprocal axes of the conventional cell."]}, "run_times": {"this_calculation": ["HISS single point with band energies (36 atoms, 36 k-points, bands at 7 k-points): 15 min on 32 vCPUs (Intel Xeon)."]}}